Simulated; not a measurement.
{"formula": "Pt12Cu3Ga", "space_group": "P4/mmm", "property": "optical response and colour of a metal", "method": {"name": "r²SCAN", "program": "dft", "known_error": "In our tests on 21 metals, its reflectance near 633 nm missed the measured one by 4 percentage points in the median, but by 19 to 28 in copper, TiN and AuAl₂, and in an earlier test by 38 in VN."}, "notes": ["The spectrum is that of independent particles, without local fields or spin–orbit coupling. The free electrons' damping isn't calculated, but taken as 0.1 eV. The transitions between bands are smeared by 0.1 eV, and their lifetimes, which would smooth peaks and dips, are left out.", "A reflectance is a flat surface's at normal incidence, and the colour is that of its mirror reflection in daylight. They and ε are means over polarisations. The film is free-standing and has that mean ε, and the sunlight is AM1.5G. The sphere is far smaller than the wavelength, and a value for a range is a mean over photon energy.", "The lowest plasmon is taken as the first energy at which ε₁ rises through zero with an ε₂ under 2, or under 5 if that zero is sharp."], "values": {"unscreened_plasma_energy_of_free_electrons_eV": 4.97, "least_unscreened_plasma_energy_over_polarisations_eV": 4.76, "polarisation_of_plasmon_and_onset": "none, as they are those of the mean ε", "lowest_plasmon_eV": null, "interband_onset_eV": null, "reflectance_percent": {"450 nm": 64, "550 nm": 69, "633 nm": 72, "650 nm": 72}, "permittivity_at_633_nm": {"ε1": -17, "ε2": 22}, "interband_ε2": {"0.5 eV": 141, "0.75 eV": 90, "1 eV": 69, "1.25 eV": 38, "1.5 eV": 30, "2 eV": 21, "3 eV": 11, "5 eV": 5.0}, "plasmonic_quality_−ε1/ε2_at_633_nm": 0.76, "colour_CIELAB": {"L*": 87, "a*": 0, "b*": 5, "C*": 5}, "sunlight_absorbed_by_an_opaque_piece_percent": 26, "daylight_through_a_10_nm_film_percent": 20, "width_of_hyperbolic_range_eV": 0.0, "absorption_of_a_small_sphere_in_water_um2_per_um3": {"400 to 700 nm": 15, "700 to 1350 nm": 2.6}, "mean_interband_ε2_from_800_to_2500_nm": 67}, "structure": {"cell": {"a": 3.877, "c": 15.487}, "sites": [["Pt", "1a", 0, 0, 0], ["Pt", "1b", 0, 0, 0.5], ["Pt", "2g", 0, 0, 0.2488], ["Pt", "4i", 0, 0.5, 0.1242], ["Pt", "4i", 0, 0.5, 0.3735], ["Cu", "1c", 0.5, 0.5, 0], ["Cu", "2h", 0.5, 0.5, 0.2483], ["Ga", "1d", 0.5, 0.5, 0.5]], "relaxed_in": "r²SCAN", "starting_structure": "a calculated one from the Alexandria database"}, "ground_state": {"method": "r²SCAN", "program": "dft", "energy_above_hull_meV_per_atom": 19, "magnetic_order": "none"}, "notes_on_the_results": {"notes": ["The free electrons' plasma energy is 4.97 eV (5.1 across c and 4.8 along c). The mean ε₁ first rises through zero at 5.92 eV, but with an ε₂ of 4.3 that is too damped to count as a plasmon. With such a loss a zero counts only if its width is under a fifth of its energy, and this one's width is 2.77 eV. The mean ε has no plasmon up to 24 eV.", "The mean ε₂ of the transitions between bands is already over 1 at 0.3 eV, the lowest energy that is looked at, so no onset is given.", "At 633 nm, depending on the polarisation, it reflects 73% across c and 70% along c, a contrast of 2 points by the unrounded values.", "The absorption of a small sphere of it in water has no strong, clear peak between 0.5 and 5 eV, but rises to 100 μm² per μm³ by 5 eV. The sphere's plasmon needs ε₁ near −3.5 and a small ε₂.", "From 6.84 eV to 6.97 eV, ε₁ is negative for one polarisation and positive for another. But to count as hyperbolic it has to be larger in size than ε₂ in both, and no such range is 0.05 eV wide. Within that stretch it comes nearest at 6.92 eV, where ε is 0.22 + 5.0i across c and −0.11 + 4.8i along c."]}, "run_times": {"this_property": ["r²SCAN single point with independent-particle optics (16 atoms, 256 k-points, 128-point k-mesh for the optics, 278 bands, k·p interpolation between the k-points): 6.8 min on 4 vCPUs (Intel Xeon)."]}}